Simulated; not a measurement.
{"formula": "FrRhF4", "space_group": "C2/c", "property": "refractive index and optical absorption", "method": {"name": "r²SCAN by independent particles, moved to HSE06's gap, without excitons, local fields, phonons or spin–orbit coupling", "program": "dft"}, "notes": ["If this gap lies between the filled and the empty d levels of Rh, excitations within that shell can absorb light far below it.", "The onsets share the error of HSE06's gap. In our tests on 13 compounds of Ru, Rh or Os without moments, to which it gave under 2.3 eV, HSE06's gap was always wider than the measured one, by 0.35 eV on average.", "The remaining notes are on the crystal's structure and ground state.", "Nearly all the compounds of Fr from which the hull is built are copies of like elements' compounds, so a missing competing phase is likelier than usual."], "caution": "Some of these results are doubtful; see the notes after them.", "values": {"refractive_index_at_long_wavelengths": 1.81, "electronic_permittivity": 3.27, "refractive_index_at_589_nm": 1.89, "refractive_index_at_589_nm_by_polarisation": {"perpendicular to the bc plane": 1.73, "along c": 1.97, "along b": 1.97}, "birefringence_at_long_wavelengths": 0.147, "birefringence_at_589_nm": 0.24, "abbe_number": null, "onset_of_direct_absorption_at_1_per_μm_eV": 2.65, "onset_above_band_gap_eV": 0.12, "onset_of_direct_absorption_at_10_per_μm_eV": 3.27, "direct_absorption_at_589_nm_per_μm": 0, "efficiency_of_an_ideal_solar_cell_0.5_μm_thick_by_direct_absorption_percent": 8.4}, "structure": {"cell": {"a": 14.743, "b": 5.448, "c": 5.433, "beta": 110.68}, "sites": [["Fr", "4e", 0, 0.2394, 0.25], ["Rh", "4c", 0.25, 0.25, 0], ["F", "8f", 0.1083, 0.284, 0.8515], ["F", "8f", 0.2314, 0.0703, 0.3026]], "relaxed_in": "r²SCAN", "starting_structure": "a guess, made by putting other elements into another crystal's structure, with its cell estimated from like compounds, by learned potentials and a fit to DFT's volumes"}, "ground_state": {"method": "r²SCAN", "program": "dft", "energy_above_hull_meV_per_atom": 4, "magnetic_order": "none"}, "notes_on_the_results": {"notes": ["The shift to HSE06's gap, of 1.67 eV, is probably set by d or f levels. It would then be false for the other transitions, and this spectrum far from the real one.", "Every transition is moved up by 1.67 eV, which makes the least direct gap 2.54 eV, as in HSE06. That is also its band gap, to within 0.02 eV.", "The transition across r²SCAN's least direct gap, at Γ, is forbidden or nearly so: its Kane energy 2|p|²/m is under 0.01 eV. No transition at that point up to 3.0 eV higher has a mean Kane energy of 1 eV.", "Some polarisation reaches 1 per μm at 2.62 eV, and at 5.81 eV all of them do, a spread of 3.18 eV. The first polarisation lies along b and the last nearly perpendicular to the bc plane, 90° apart.", "Up to 10 eV, the mean ε₂, smoothed by 0.1 eV, has peaks of 3.2 at 3.4 eV and 4.7 at 8.5 eV.", "The mean index rises by 0.1152 from 656 to 486 nm, for an Abbe number of 7.8, which doesn't count, since the crystal absorbs at or near those wavelengths.", "Sunlight (AM1.5G) offers 5.9 mA/cm² above the band gap of 2.53 eV, of which a film 500 nm thick on a mirror, with no reflection at its front, absorbs 4.1. With only the radiative loss of a perfect absorber with that gap, a film's efficiency would be 8.4%. That is as uncertain as the absorption near the edge.", "The shift exceeds the gap that it corrects, so the strength of the absorption near the edge is uncertain.", "Spin–orbit coupling, which is left out, narrows the least direct gap by 0.06 eV, and may move the onsets by as much.", "The remaining notes are on the crystal's structure and ground state.", "The crystal's relaxation began in space group P-1 with 12 atoms in the primitive cell, and ended within 0.03 Å of the higher symmetry of space group C2/c.", "In our tests on compounds of Rh, Ir, Pd, Pt or Au with oxygen or a halogen, so narrow a gap in r²SCAN was typically 45 to 65% narrower than HSE06's, which may itself be too wide."], "on_the_method": {"known_error": "In our test on pyrite, in which so large a shift was set by d levels, this method put the edge of absorption over 1 eV too high."}}, "run_times": {"this_property": ["HSE06 single point with band energies (12 atoms, 100 k-points, bands at 6 k-points): 23 s on 32 vCPUs (AMD EPYC).", "r²SCAN single point with independent-particle optics, 2 runs (12 atoms, 200 k-points): 24 s (1 k-point for the optics, 27 empty bands) and 8.4 min (52 empty bands, k·p interpolation between the k-points) on 16 vCPUs (Intel Xeon).", "Together these used 2.6 vCPU-hours."]}}